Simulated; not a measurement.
{"formula": "Ba2Cu2CoAmO7", "space_group": "Pmm2", "property": "Bader charges", "method": {"name": "r²SCAN+U (U = 3 eV on Cu and 2.3 eV on Co), with Bader's analysis of the density", "program": "our DFT code", "known_error": "In our tests on over 100 crystals, our DFT code's and VASP's mean charges of an element differed by 0.01 e in the median, and by about 0.3 e at most, in perchlorates, where our DFT code's match a calculation with all the electrons."}, "notes": ["Sites are numbered by element in the order of the structure's list, and are given only where an element's atoms differ by 0.05 e or more.", "A Bader charge is not an oxidation state: in a salt it's usually smaller, and in an alloy it also counts how the atoms share the space.", "Our own script averages the atoms' charges, and gives any maximum of the density on a bond between two like atoms of a non-metal or metalloid to those atoms.", "Electrons between the atoms, as in an electride, count as an atom's unless the density has a maximum there.", "The values leave out spin–orbit coupling.", "The remaining notes are on the crystal's structure and ground state.", "Nearly all the compounds of Am from which the hull is built are copies of like elements' compounds, so a missing competing phase is likelier than usual.", "A partly filled 5f shell has several states in r²SCAN, and a calculation can end in one that is up to 0.1 eV per atom above the lowest, with another gap and another ranking of the magnetic orders. An order of the 5f electrons can distort a crystal far more here than it really does: in our tests it strained a cubic one by 3.5%. In our tests against measurement, r²SCAN bound trivalent americium too weakly, by about 0.8 eV for each Am atom, and tetravalent by 0.4. So it can make americium divalent where it really isn't.", "The ground state's moments on americium are the spins alone, without the orbital moments that spin–orbit coupling brings. In trivalent americium, the usual kind, the orbital moment cancels the spin, so americium may really have no moment.", "r²SCAN puts the filled 5f levels of americium too high and the empty ones too low, which can close a gap.", "r²SCAN+U can choose the wrong magnetic order, or give one to a crystal that really has none."], "caution": "The crystal's structure or ground state is in some doubt; see the notes after the results.", "values": {"mean_charges_e": {"Ba": 1.56, "Cu": 1.11, "Co": 1.26, "Am": 2.19, "O": -1.25}, "charges_of_unlike_sites_e": {"O1": -1.23, "O2": -1.25, "O3": -1.28, "O4": -1.24}, "mean_basin_volumes_Å3": {"Ba": 22.2, "Cu": 9.7, "Co": 12.4, "Am": 15.7, "O": 12.2}}, "structure": {"cell": {"a": 3.92, "b": 11.684, "c": 3.868}, "sites": [["Ba", "2g", 0, 0.1814, 0], ["Cu", "2h", 0.5, 0.3523, 0.4993], ["Co", "1c", 0.5, 0, 0.5007], ["Am", "1b", 0, 0.5, 0.0062], ["O", "1a", 0, 0, 0.5019], ["O", "2g", 0, 0.3782, 0.5052], ["O", "2h", 0.5, 0.1567, 0.4999], ["O", "2h", 0.5, 0.375, 0.0019]], "relaxed_in": "r²SCAN+U (U = 3 eV on Cu and 2.3 eV on Co)", "starting_structure": "a guess, made by putting other elements into another crystal's structure, with its cell estimated from like compounds, by learned potentials and a fit to DFT's volumes"}, "ground_state": {"method": "r²SCAN+U", "program": "our DFT code", "energy_above_hull_meV_per_atom": 58, "magnetic_order": "antiferromagnetic", "kind_of_order_is_decided_in_this_method": false}, "notes_on_the_results": {"notes": ["The remaining notes are on the crystal's structure and ground state.", "The crystal's structure is within 0.1 Å of space group Pmmm.", "The crystal's relaxation began in space group Pmmm with 13 atoms in the primitive cell, and didn't keep that symmetry.", "The magnetic order is undecided, since the lowest states are too close to rank with confidence.", "The crystal comes out as a metal with its U, which suits insulators: a U favours moments, and an order of charges or orbitals that would open a gap can be missed.", "Spin–orbit coupling takes the ground state's density of states at the Fermi level from 0.12 to 0.19 per eV per atom."]}, "run_times": {"this_property": ["Our DFT code, r²SCAN+U single point with Bader charges (26 atoms, 384 k-points, spin-polarised): 2.6 min on 16 vCPUs (AMD EPYC)."]}}